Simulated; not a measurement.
{"formula": "Mg2CoGa3", "space_group": "P6_3/mmc", "property": "a calculation that gave no result", "of": {"calculation": "the spins' linear response", "settings": {"transition": "Curie", "functional": "r2SCAN"}}, "method": {"name": "the spins' linear response, for the crystal as relaxed in r²SCAN", "program": "dft"}, "notes": ["The remaining notes are on the crystal's structure and ground state.", "r²SCAN puts the magnetic metals Cr, Fe and Co too low in energy beside many of their compounds, so one that has been made can seem unstable, most of all where that element is among its competing phases."], "caution": "The crystal's structure or ground state is in some doubt; see the notes after the results.", "structure": {"cell": {"a": 5.181, "c": 8.095}, "sites": [["Mg", "4f", "1/3", "2/3", 0.0519], ["Co", "2a", 0, 0, 0], ["Ga", "6h", 0.836, 0.672, 0.25]], "relaxed_in": "r²SCAN", "starting_structure": "a calculated one from the Alexandria database"}, "ground_state": {"method": "r²SCAN", "program": "dft", "energy_above_hull_meV_per_atom": 40, "magnetic_order": "ferromagnetic"}, "notes_on_the_results": {"notes": ["The calculation in r²SCAN gave no ordering temperature. In this calculation the moments die, so there is nothing to couple.", "The remaining notes are on the crystal's structure and ground state.", "Another structure of this formula, one built by analogy with a form of Mg₂MnGa₃, in space group Cmcm, lies 13 meV per atom below the crystal.", "DFT often gives a metal weak moments that the real one lacks, so this one's may not be real."]}, "run_times": {"this_calculation": ["r²SCAN single point (12 atoms, 108 k-points, spin-polarised, light settings): 20 s on 4 vCPUs (Intel Xeon)."]}}